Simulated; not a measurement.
{"formula": "HfO2", "space_group": "P2_1/c", "property": "a dopant's or impurity's charge states, levels and formation energy", "of": {"defect": "Cd on Hf's site"}, "series": ["Guests on Hf's site in HfO2 (P2_1/c)", "Cd on Hf's site in different crystals"], "results": {"r²SCAN": {"method": {"name": "r²SCAN supercell at one k-point, searched from several starting structures in PBEsol, with more supplied afterwards, corrected for its size, and set against HSE06's band edges, with the energies of the states that are stable or nearly so from a larger supercell of 144 atoms", "program": "VASP 6.6.1 for the supercells and the alignment of the band edges, and our DFT code for the host's permittivities, gap in HSE06 and competing phases, with our own scripts for the search, the relaxations and the size correction", "known_error": "As it's run here, against 16 measured levels of s and p elements on a site (12 in Si or Ge), this method was 0.09 eV off on average, or 7% of the gap (34% at worst), where guessing mid-gap is 31% off. That passed our mark. It gave no value for 2 more. The tests of the method as it's run here weren't blind: the calculation, and our rules for which values count, were refined after results on those cases had been seen, though nothing was fitted to them. Localised holes have come out as much as 0.8 eV too deep, which for Zn in Ga₂O₃ was 108% of the measured depth. Formation energies were checked only for 8 interstitial 3d metals in Si, and were 0.43 eV (16%) from measured ones on average, and mostly too low.", "formation_energies": "They are VASP's, all lowered by 0.20 eV, which is our DFT code's difference from it on single points at a charge of −2, each with its own elements. That is because VASP's PAW files here are lighter."}, "values": {"host_band_gap_in_HSE06_eV": 5.68, "stable_charges": [0, -1, -2], "further_charges_may_be_stable": true, "transition_levels": [{"charges": "0/-1", "above_valence_band_eV": null, "below_conduction_band_eV": null}, {"charges": "-1/-2", "rests_on": "the carrier's orbital in the distorted cell without it, which avoids self-interaction", "above_valence_band_eV": 1.3, "below_conduction_band_eV": 4.38, "kind": "hole localised at the defect"}], "formation_energy_with_fermi_level_at_valence_band_top_eV": {"0": 3.83, "-1": 4.61, "-2": 5.91}, "formation_energy_with_fermi_level_in_mid_gap_eV": 0.23, "growth_for_these_energies": {"favours_the_defect": "most", "chemical_potentials_from_elements_at_0_K_eV": {"Cd": -1.42, "Hf": -9.21}, "in_equilibrium_with": ["O₂ gas at 1000 K and 1 bar", "solid CdO from the Materials Project"]}, "unpaired_electrons": {"0": 0, "-1": 1, "-2": 0}, "capture_of_a_carrier": {"charge_before": -1, "captures": "electron", "zero_phonon_line_eV": 4.38, "relaxation_energy_eV": 0.98, "mean_phonon_energy_meV": 50, "huang_rhys_factor": 19.6, "classical_barrier_to_nonradiative_capture_eV": 2.95, "emission_peak_if_radiative_eV": 3.4, "emission_width_at_300_K_eV": 0.6}}, "bader_charges": {"method": "Bader's partition of r²SCAN's density in our DFT code, on VASP's structures and spins, in units of e. They are usually much smaller than formal charges.", "by_the_cell's_charge": {"+2": {"guest": 1.36, "atom_that_it_replaces": 2.73, "nearest_neighbours": [{"element": "O", "count": 6, "mean_charge": -1.23, "in_the_perfect_crystal": -1.37}]}, "0": {"guest": 1.37, "atom_that_it_replaces": 2.73, "nearest_neighbours": [{"element": "O", "count": 7, "mean_charge": -1.17, "in_the_perfect_crystal": -1.37}]}, "−2": {"guest": 1.37, "atom_that_it_replaces": 2.73, "nearest_neighbours": [{"element": "O", "count": 7, "mean_charge": -1.34, "in_the_perfect_crystal": -1.37}]}}}, "second_code": {"method": "Our DFT code repeated the stable states in r²SCAN as single points on VASP's structures and spins, with its own PAW files and its own energies of the elements. It then searched each for a lower electronic state, with the spin free and the atoms held. The structures, the band edges, any change in a larger supercell and any hydrogen-like estimate are taken from the first calculation, so those aren't checked. For a localised carrier only the closed shell at its structure was repeated, since its energy is taken from that.", "levels_above_valence_band": {"(−1/−2)": {"VASP_eV": 1.3, "dft_eV": 1.29, "difference_as_percent_of_the_gap": -0.1}}, "formation_energy_from_the_elements_in_mid_gap": {"VASP_eV": 8.22, "dft_eV": 8.02, "difference_as_percent": -2.4}, "search_by_charge": {"+2": "It found no state more than 0.05 eV lower.", "0": "It found no state more than 0.05 eV lower.", "−2": "It found no state more than 0.05 eV lower."}}}, "HSE06": {"method": {"name": "HSE06 supercell at one k-point, with the atoms relaxed from where r²SCAN left them after a search in PBEsol, and also from where the other hybrid did, and from the structures that were supplied afterwards, and corrected for its size, with r²SCAN's changes of energy in a larger supercell of 144 atoms", "program": "Our DFT code, after the semilocal runs in VASP 6.6.1, with our own scripts for the search, the relaxations and the size correction", "known_error": "As it's run here, against 18 measured levels of s and p elements on a site (13 in Si or Ge), this method was 0.08 eV off on average, or 9% of the gap (36% at worst), and mostly too high, where guessing mid-gap is 32% off. That passed our mark. The tests of the method as it's run here weren't blind: the calculation, and our rules for which values count, were refined after results on those cases had been seen, though nothing was fitted to them. It usually binds a localised hole less deeply than the study in r²SCAN does."}, "values": {"host_band_gap_eV": 5.72, "stable_charges": [1, 0, -2], "further_charges_may_be_stable": true, "transition_levels": [{"charges": "+1/0", "above_valence_band_eV": 1.01, "below_conduction_band_eV": 4.72}, {"charges": "0/-2", "above_valence_band_eV": 1.22, "below_conduction_band_eV": 4.5}]}}, "DD-RSH-CAM": {"method": {"name": "DD-RSH-CAM supercell at one k-point, with the atoms relaxed from where r²SCAN left them after a search in PBEsol, and also from where the other hybrid did, and from the structures that were supplied afterwards, and corrected for its size, with r²SCAN's changes of energy in a larger supercell of 144 atoms", "program": "Our DFT code, after the semilocal runs in VASP 6.6.1, with our own scripts for the search, the relaxations and the size correction", "known_error": "As it's run here, against 16 measured levels of s and p elements on a site (13 in Si or Ge), this method was 0.10 eV off on average, or 10% of the gap (42% at worst), and mostly too high, where guessing mid-gap is 31% off. That passed our mark. It gave no value for 2 more. The tests of the method as it's run here weren't blind: the calculation, and our rules for which values count, were refined after results on those cases had been seen, though nothing was fitted to them. Localised holes have come out over 1 eV too deep, which for Li in MgO is over 150% of the measured depth."}, "values": {"host_band_gap_eV": 6.84, "stable_charges": [1, 0, -2], "further_charges_may_be_stable": true, "transition_levels": [{"charges": "+1/0", "above_valence_band_eV": 1.77, "below_conduction_band_eV": 5.07}, {"charges": "0/-2", "above_valence_band_eV": 1.95, "below_conduction_band_eV": 4.89}]}}}, "agreement": "The functionals r²SCAN, HSE06 and DD-RSH-CAM agree that this defect can turn negative (an acceptor level), but not on whether it can also turn positive (a donor level): in r²SCAN it is stable at a charge of 0, −1 and −2; in HSE06 and DD-RSH-CAM at +1, 0 and −2. A level counts here however deep it is, and needn't dope the crystal. In r²SCAN a state at a disputed charge isn't counted, so that difference may not be real. Further charges may be stable in each. Of the levels that can be compared, (+1/0) differs most: HSE06 and DD-RSH-CAM put it 18% and 26% of the way up their gaps, and differ by 8% of the gap. Levels that aren't settled in r²SCAN are left out of this comparison, and may differ more. These results aren't independent: they share the structures that were supplied, the hybrids otherwise start from r²SCAN's structures and spins, or from each other's, and try no other charge, and r²SCAN takes HSE06's band edges.", "formation_energy_from_the_elements_in_mid_gap": {"about": "The guest comes from its element at 0 K, and any atom that it replaces returns to its own, so no compound limits their chemical potentials. The Fermi level is in the middle of HSE06's gap, and each method has its own lowest charge there. The elements have r²SCAN's structures and magnetic orders in each method, but for weak moments and moves worth under 0.05 eV, and any change that r²SCAN found in a larger supercell is added in each, unless the notes on HSE06 say otherwise. Unless it's noted otherwise, the r²SCAN and rev-vdW-DF2 values are VASP's, shifted by our DFT code's difference from it on single points in r²SCAN. The HSE06 value comes from the same code and supercells as its levels, with no dispersion forces. The rev-vdW-DF2 value comes from single points in VASP on r²SCAN's structures and spins, at each charge within 0.5 eV of the lowest in r²SCAN. HSE06's and rev-vdW-DF2's formation energies haven't been checked against measurements. HSE06's value rests on elemental Hf, and a hybrid is poorly suited to a metal with partly filled d bands.", "r²SCAN": {"program": "VASP, shifted towards our DFT code", "charge": -2, "energy_eV": 8.02}, "HSE06": {"program": "our DFT code", "charge": -2, "energy_eV": 8.26, "by_charge_with_fermi_level_at_valence_band_top_eV": {"+1": 10.53, "0": 11.53, "−2": 13.98}}, "rev-vdW-DF2": {"program": "VASP, shifted towards our DFT code", "charge": -2, "energy_eV": 7.82}, "agreement": {"on_the_sign": "they agree", "spread_eV": 0.44, "spread_as_percent_of_the_mean_size": 5}}, "explaining_quantities": {"about": "These are for the first supercell, and the charges that came out stable, except those whose energy is only an estimate. Each functional relaxes from the last one's structure, and stops once it's predicted to gain under 8 meV more (16 in r²SCAN, after its first step), so distances may be a few hundredths of an Å off its own minimum, or still the last one's. One k-point can split bonds that should be equal, by as much as 6% for a soft centre in a narrow gap, and so a splitting of that size doesn't show a real distortion. A guest's move off its site may be false too. Orbitals are Kohn–Sham ones at the supercell's one k-point, which misses the band edges, and count from that functional's own valence-band top with no correction for the cell's charge, so they aren't transition levels. The nearest atoms needn't all be bonded.", "host_band_edges_on_r²SCAN's_structure_with_the_mean_potentials_aligned": {"r²SCAN": {"valence_band_top_eV": 0.0, "conduction_band_bottom_eV": 4.55}, "HSE06": {"valence_band_top_eV": -0.7, "conduction_band_bottom_eV": 4.98}}, "host_static_permittivity_in_r²SCAN_principal_values": [14.6, 18.2, 20.1], "r²SCAN": {"moments_and_shares": "within VASP's atomic spheres", "nearest_atoms_of_the_replaced_atom_Å": {"O": [2.04, 2.05, 2.13, 2.14, 2.16, 2.24, 2.25]}, "by_charge": {"+2": {"is_settled": false, "nearest_atoms_Å": {"O": [2.09, 2.2, 2.31, 2.33, 2.36, 2.54, 3.11]}, "guest_off_its_site_Å": 0.18, "largest_move_of_a_host_atom_Å": 0.94, "the_cell's_moment_μB": 0, "highest_filled_orbital": {"eV": -0.04, "percent_on_the_guest": 0}, "lowest_empty_orbital": {"eV": 3.03, "percent_on_the_guest": 7}}, "0": {"nearest_atoms_Å": {"O": [2.17, 2.17, 2.33, 2.33, 2.33, 2.42, 2.43]}, "guest_off_its_site_Å": 0.2, "largest_move_of_a_host_atom_Å": 1.35, "the_cell's_moment_μB": 0, "highest_filled_orbital": {"eV": 0.07, "percent_on_the_guest": 3}, "lowest_empty_orbital": {"eV": 3.79, "percent_on_the_guest": 0}}, "-1": {"nearest_atoms_Å": {"O": [2.16, 2.19, 2.23, 2.33, 2.34, 2.37, 2.46]}, "guest_off_its_site_Å": 0.08, "largest_move_of_a_host_atom_Å": 0.22, "percent_of_the_trapped_carrier_on_the_guest": 7}, "-2": {"no_atom_moved_in_this_functional": true, "nearest_atoms_Å": {"O": [2.18, 2.19, 2.25, 2.35, 2.37, 2.39, 2.46]}, "guest_off_its_site_Å": 0.07, "largest_move_of_a_host_atom_Å": 0.19, "the_cell's_moment_μB": 0, "highest_filled_orbital": {"eV": 0.16, "percent_on_the_guest": 10}, "lowest_empty_orbital": {"eV": 4.86, "percent_on_the_guest": 0}}}}, "HSE06": {"moments_and_shares": "Hirshfeld's and Voronoi's, in our DFT code", "nearest_atoms_of_the_replaced_atom_Å": {"O": [2.04, 2.05, 2.13, 2.14, 2.16, 2.24, 2.25]}, "by_charge": {"+2": {"is_settled": false, "nearest_atoms_Å": {"O": [2.11, 2.15, 2.26, 2.29, 2.33, 2.45, 2.67]}, "guest_off_its_site_Å": 0.24, "largest_move_of_a_host_atom_Å": 1.15, "the_cell's_moment_μB": 0, "highest_filled_orbital": {"eV": -0.1, "percent_on_the_guest": 0}, "lowest_empty_orbital": {"eV": 1.85, "percent_on_the_guest": 0}}, "+1": {"nearest_atoms_Å": {"O": [2.13, 2.14, 2.25, 2.29, 2.36, 2.36, 2.51]}, "guest_off_its_site_Å": 0.26, "largest_move_of_a_host_atom_Å": 1.15, "the_cell's_moment_μB": 1, "moment_on_the_guest_μB": 0.02, "highest_filled_orbital": {"eV": -0.09, "percent_on_the_guest": 0}, "lowest_empty_orbital": {"eV": 2.15, "percent_on_the_guest": 3}}, "0": {"nearest_atoms_Å": {"O": [2.15, 2.16, 2.3, 2.31, 2.32, 2.39, 2.41]}, "guest_off_its_site_Å": 0.2, "largest_move_of_a_host_atom_Å": 1.32, "the_cell's_moment_μB": 0, "highest_filled_orbital": {"eV": 0.16, "percent_on_the_guest": 3}, "lowest_empty_orbital": {"eV": 5.55, "percent_on_the_guest": 1}}, "-2": {"nearest_atoms_Å": {"O": [2.16, 2.18, 2.24, 2.33, 2.36, 2.38, 2.44]}, "guest_off_its_site_Å": 0.07, "largest_move_of_a_host_atom_Å": 0.18, "the_cell's_moment_μB": 0, "highest_filled_orbital": {"eV": 0.14, "percent_on_the_guest": 8}, "lowest_empty_orbital": {"eV": 6.03, "percent_on_the_guest": 0}}}}, "DD-RSH-CAM": {"moments_and_shares": "Hirshfeld's and Voronoi's, in our DFT code", "nearest_atoms_of_the_replaced_atom_Å": {"O": [2.05, 2.05, 2.13, 2.14, 2.15, 2.24, 2.25]}, "by_charge": {"+2": {"is_settled": false, "nearest_atoms_Å": {"O": [2.13, 2.14, 2.24, 2.3, 2.34, 2.37, 2.63]}, "guest_off_its_site_Å": 0.28, "largest_move_of_a_host_atom_Å": 1.14, "the_cell's_moment_μB": 0, "highest_filled_orbital": {"eV": -0.1, "percent_on_the_guest": 0}, "lowest_empty_orbital": {"eV": 3.41, "percent_on_the_guest": 0}}, "+1": {"nearest_atoms_Å": {"O": [2.13, 2.14, 2.24, 2.3, 2.36, 2.36, 2.51]}, "guest_off_its_site_Å": 0.28, "largest_move_of_a_host_atom_Å": 1.17, "the_cell's_moment_μB": 1, "moment_on_the_guest_μB": 0.02, "highest_filled_orbital": {"eV": -0.1, "percent_on_the_guest": 0}, "lowest_empty_orbital": {"eV": 3.65, "percent_on_the_guest": 3}}, "0": {"nearest_atoms_Å": {"O": [2.16, 2.16, 2.3, 2.3, 2.32, 2.39, 2.39]}, "guest_off_its_site_Å": 0.2, "largest_move_of_a_host_atom_Å": 1.32, "the_cell's_moment_μB": 0, "highest_filled_orbital": {"eV": 0.14, "percent_on_the_guest": 2}, "lowest_empty_orbital": {"eV": 6.75, "percent_on_the_guest": 1}}, "-2": {"nearest_atoms_Å": {"O": [2.16, 2.18, 2.24, 2.33, 2.37, 2.37, 2.44]}, "guest_off_its_site_Å": 0.07, "largest_move_of_a_host_atom_Å": 0.18, "the_cell's_moment_μB": 0, "highest_filled_orbital": {"eV": 0.08, "percent_on_the_guest": 6}, "lowest_empty_orbital": {"eV": 7.14, "percent_on_the_guest": 0}}}}}, "structure": {"host": {"relaxed_in": "r²SCAN", "relaxed_by": "our DFT code", "cell": {"a": 5.113, "b": 5.182, "c": 5.295, "beta": 99.47}, "sites": [["Hf", "4e", 0.2237, 0.0419, 0.2917], ["O", "4e", 0.052, 0.7423, 0.5215], ["O", "4e", 0.4299, 0.1661, 0.6561]], "starting_structure": "a measured one from the Crystallography Open Database"}, "defect_in_r²SCAN": {"supercell_vectors_Å": [[5.978, -5.182, -5.23], [5.978, 5.182, -5.23], [3.385, 0.0, 10.441]], "the_16_nearest_atoms_from_the_guest_by_charge_Å": {"+2, not settled": [["O", 1.85, -0.81, 0.53], ["O", -0.76, -1.51, -1.4], ["O", -1.23, 1.15, -1.57], ["O", -1.52, 1.27, 1.23], ["O", -1.13, -1.53, 1.4], ["O", 1.34, 1.96, -0.88], ["O", 0.59, 0.7, 2.97], ["Hf", -2.22, -2.5, -0.25], ["Hf", -2.49, -0.18, 2.27], ["Hf", 0.16, 2.19, -2.62], ["Hf", -1.84, -0.4, -2.95], ["Hf", 2.53, -0.4, 2.41], ["Hf", -2.24, 2.71, -0.31], ["O", 2.14, -1.82, -2.14], ["O", 1.49, 0.72, -3.2], ["O", -3.45, -1.1, 0.63]], "0": [["O", 1.95, -0.87, 0.36], ["O", -0.74, -1.43, -1.46], ["O", -1.05, 1.29, -1.63], ["O", -1.19, -1.46, 1.37], ["O", 1.05, 1.96, 0.69], ["O", 1.02, 1.06, 1.91], ["O", -1.66, 1.32, 1.18], ["Hf", -2.22, -2.42, -0.33], ["Hf", 2.62, -0.32, 2.23], ["Hf", -1.76, -0.28, -2.97], ["Hf", -2.15, 2.73, -0.31], ["Hf", -2.67, -0.28, 2.3], ["Hf", -0.46, 2.39, 2.63], ["Hf", 0.35, 2.39, -2.66], ["O", -3.45, -0.97, 0.45], ["O", 2.18, -1.8, -2.28]], "-1": [["O", 1.87, -1.02, 0.37], ["O", 1.15, 1.72, -0.71], ["O", -0.74, -1.47, -1.51], ["O", -1.63, 1.27, 1.09], ["O", -1.19, -1.57, 1.26], ["O", 0.75, 0.72, 2.13], ["O", -1.24, 1.2, -1.74], ["Hf", -2.23, -2.5, -0.43], ["Hf", 2.54, -0.42, 2.2], ["Hf", 0.42, 2.23, -2.57], ["Hf", -2.65, -0.35, 2.18], ["Hf", -2.19, 2.64, -0.43], ["Hf", -0.52, 2.29, 2.63], ["Hf", -1.79, -0.35, -3.04], ["O", -3.42, -0.99, 0.28], ["O", 2.14, -1.86, -2.32]], "-2": [["O", 1.88, -1.04, 0.33], ["O", 1.16, 1.71, -0.73], ["O", -0.74, -1.49, -1.51], ["O", 0.77, 0.73, 2.1], ["O", -1.2, -1.6, 1.26], ["O", -1.72, 1.26, 1.09], ["O", -1.26, 1.19, -1.74], ["Hf", 2.43, -0.37, 2.19], ["Hf", -2.24, -2.51, -0.43], ["Hf", 0.43, 2.21, -2.58], ["Hf", -2.2, 2.61, -0.41], ["Hf", -2.65, -0.35, 2.18], ["Hf", -0.45, 2.2, 2.63], ["Hf", -1.8, -0.36, -3.03], ["O", -3.42, -0.99, 0.27], ["O", 1.27, -1.9, 2.9]]}}}, "notes": {"on all the methods": ["Charges from +2 to −4 were calculated, in a supercell of 72 atoms whose images lie 9.5 Å apart. There, at one mean-value k-point, away from Γ, VASP relaxed 118 defect structures with PBEsol, and then, with r²SCAN, the best at each charge that the defect held. A relaxation stops, often at its first step in the second functional, once it is predicted to gain under 4 meV more in the first or 8 meV in the second (16 after its first step), and that gain is counted. One that runs out of steps may have up to 50 meV left. The size correction (after Kumagai and Oba) uses a static permittivity of 15 to 20 by axis. Of the structures in PBEsol, 40 began from random distortions, at charges of +2, +1, 0 and −2, and 23 of these came to no usable end. Where PBEsol left other forms near the best there, the lowest few were relaxed in r²SCAN too. That stage found no clearly lower state that is counted. After all that, two more structures were supplied, since other runs of ours suggested a lower state or a further stable charge. At +2 and +1 there were two from a separate search of ours for the same defect, in r²SCAN and HSE06, whose moves of the atoms were copied from a wider supercell. Each was relaxed in r²SCAN in the first supercell and, if it was sound there, in the larger one, which decides. That lowered r²SCAN's own state by 1.07 eV at +2. No such find was supplied at other charges, whose changes in the larger supercell stay as they were.", "This Cd has no valence electron left to give once the defect's charge is −2, so at 0 and +2 the further holes are on the host's atoms.", "Only the nearest neighbours are listed, so longer bonds may be left out.", "Every value leaves out spin–orbit coupling, which in r²SCAN hardly changes the host's gap.", "The host was relaxed with its symmetry kept. On a coarser k-mesh that both codes took, VASP's gap with the supercell's PAW files differs from our DFT code's in HSE06 by −0.087 eV (−1.5%), and in DD-RSH-CAM by −0.165 eV (−2.4%). The conduction-band bottom is set by our DFT code's gap, so depths below it from VASP's cells would change by as much against VASP's own.", "DD-RSH-CAM's share of exact exchange comes from the electronic permittivity in r²SCAN, and wasn't made self-consistent. Fitted to the screening in the random-phase approximation on r²SCAN's bands, its inverse range is 1.51 Å⁻¹.", "The search can still miss a lower structure. In 91 settled defects of a random sample, twelve further random starting structures at each charge that they held lowered the least energy at some Fermi level by over 0.1 eV in 11, in r²SCAN's first supercell. The median of those falls was 0.4 eV (17% of the gap), and the largest 1.9 eV. Counting unstable charges too, 27 of 424 states fell by over 0.1 eV. This record's values include no such further random structures.", "To scale any error here, 0.1 eV is 1.8% of this crystal's gap in HSE06. The tests and other runs of ours that the methods' notes cite mostly used earlier builds of the programs."], "on r²SCAN": ["Aligned by the mean electrostatic potential, HSE06's valence-band top lies 0.70 eV below r²SCAN's, and its conduction-band bottom 0.43 eV above r²SCAN's, whose gap is 4.55 eV with the supercell's settings. Unless it is said below, a deep level stays put while those edges move, so its depth changes by that edge's shift.", "With r²SCAN, VASP also relaxed the states that are stable or nearly so in a larger supercell, of 144 atoms whose images lie 12.4 Å apart, and corrected them likewise. That changed their energies by +0.03 eV at +2, +0.06 eV at 0, −0.01 eV at −1 with the hole trapped and −0.01 eV at −2. The results include those changes, while the structures and the relaxation that follows a capture are the first cell's. Any other charge takes the change of the nearest one that was repeated without a trapped carrier. Counting from the valence-band top, the first cell alone gave (+2/0) unsettled at 0.46 eV; (0/−1) unsettled at 0.85 eV; (−1/−2) at 1.30 eV.", "The level (0/−1) isn't settled, since if the localised hole comes out too deep, it comes out too near the valence band. The crossing (0/−2) doesn't depend on that, and lies 1.04 eV above the valence-band top. At the level (−1/−2) the hole is localised on a single O (one with 1 Cd and 2 Hf neighbours). Its energy is taken from the orbital that it empties, in the distorted cell with that orbital filled, since r²SCAN would spread it out, and moves with the valence-band top from r²SCAN to HSE06.", "At a charge of −2, it has 7 O at 2.18 to 2.46 Å, where Hf had 7 O at 2.04 to 2.25 Å. At a charge of 0, it has 7 O at 2.17 to 2.43 Å, where Hf had 7 O at 2.04 to 2.25 Å, and one O atom has moved 1.4 Å off its site, and two O have formed a bond of 1.52 Å. At a charge of +2, it has 6 O at 2.09 to 2.54 Å, where Hf had 7 O at 2.04 to 2.25 Å (of which 1 O is now 3.11 Å away), and one O atom has moved 0.9 Å away from the defect's site, and two O have formed a bond of 1.49 Å. At a charge of −1 the defect has the localised hole. 56% of its orbital is on one O, with 11% on another O and 7% on one Cd nearby. The first O's 2 bonds to Hf, of 1.99 Å, lengthen by 0.11 Å, and its bond to Cd, of 2.35 Å, lengthens by 0.02 Å.", "At a charge of −1 the defect can capture an electron from the conduction-band bottom, which frees 4.38 eV. The atoms then move, by 2.7 amu^½ Å in mass-weighted distance, and give 0.98 eV to phonons, so the emission peaks at 3.40 eV. Of that relaxation, 0.31 eV is the correction for the cell's size, mostly for the ions' polarisation beyond it. The motion and its forces are only those within the cell. By the forces that set off that motion, the phonons' mean energy is 50 meV, and so the Huang–Rhys factor is 20. That makes the band 0.52 eV wide at half its height in the cold, and 0.60 eV at 300 K. The two states' parabolas cross 2.9 eV up, which is the classical barrier to capture without light. Any error in HSE06's gap passes into these energies. Stiff modes rule the phonons' mean energy, so the Huang–Rhys factor is a lower bound. In our tests of an earlier version of this method in GaN, emission peaks were 0.15 to 0.9 eV too low, or 4 to 26% of its gap.", "At a charge of 0 at least one starting structure didn't settle, or moved atoms too far out for this cell, and is left out.", "These further numbers aren't settled. A state at a charge of +1 isn't counted, since this method can't put a further, loosely held hole on the same footing as the trapped first one. If it is counted, then by r²SCAN's own states, at +2, +1, 0, −1 and −2, without the trapped one, (+2/+1) lies 0.35 eV above the valence-band top, and (+1/0) lies 0.60 eV above the valence-band top.", "At a charge of +2, but for the move of the valence-band top to HSE06's, holes are bound hardly more deeply than a lone one is in the perfect crystal, if at all. So that charge isn't counted. But it may be real, since it has a new bond between the host's own O atoms, which in r²SCAN came out 0.35 eV lower than the lowest that we found in the perfect crystal. By this method a hole also traps itself in the perfect crystal, by 0.40 eV, so no more than the rest of its depth binds it to the defect. Whether a charge more positive than 0 is stable isn't known, since that turns on an energy that this method can't give.", "These numbers aren't settled, and are only for information. With the Fermi level at the valence-band top, the formation energy came out at 2.89 eV at a charge of +2. Counted from the valence-band top, the runs put the level (+2/0) at 0.47 eV and the level (0/−1) at 0.77 eV.", "O₂ is taken as no richer than at 1000 K and 1 bar, and all else is at 0 K. With the Fermi level less than 2.73 eV below the conduction-band bottom its energy is below zero, so it would form until it had pushed the Fermi level back.", "The charge −1 is stable by only 0.26 eV, which is within this method's error, so it may not be stable at all. HSE06 often makes so wide a gap too narrow, by a few tenths of an eV or, in the widest, by over 2 eV, so levels may lie further from one edge or both than is given, and one just inside the true gap may be missed. The edges' error also passes into the formation energies of charged states, and of those with a shallow or localised carrier.", "The chemical potentials rest on energies at 0 K in r²SCAN, by our DFT code, of the elements, the host and any competing phases, each relaxed within its symmetry and searched for lower magnetic states in small cells. Those phases were picked from lists of known and predicted crystals by earlier calculations and learned potentials' estimates, so one may have been missed. Unmeasured cells that seem to be only the host with a little of the guest weren't counted.", "Between the charges +2 and 0 this Cd's Bader charge changes by only 0.01 e, so the carriers that make that difference probably lie mostly on the host's atoms.", "Between the charges 0 and −2 this Cd's Bader charge changes by only 0.01 e, so the carriers that make that difference probably lie mostly on the host's atoms."], "on HSE06": ["Our DFT code then relaxed the perfect cell and nine of the defect's structures in HSE06, on the same lattice. The perfect cell's atoms hardly moved. The valence-band top and the gap of 5.72 eV are HSE06's by our DFT code for the crystal's own cell, whose atoms were relaxed likewise, but on a k-mesh and with its symmetry kept. That widened the gap by 0.04 eV.", "The study in r²SCAN has these doubts. At a charge of +2, but for the move of the valence-band top to HSE06's, holes are bound hardly more deeply than a lone one is in the perfect crystal, if at all. So that charge isn't counted. But it may be real, since it has a new bond between the host's own O atoms, which in r²SCAN came out 0.35 eV lower than the lowest that we found in the perfect crystal. By this method a hole also traps itself in the perfect crystal, by 0.40 eV, so no more than the rest of its depth binds it to the defect. Whether a charge more positive than 0 is stable isn't known, since that turns on an energy that this method can't give. The hybrid started only from what was supplied, and from that study's structures and what those became in the other hybrid, so a level beside a charge of +2 isn't settled here either.", "At a charge of +2 the last holes include some on the host's atoms, up to 4.7 Å from the guest. Their level of 0.20 eV is hardly deeper, if at all, than that of a hole in the perfect crystal, which we estimate at 0.17 eV. So that charge isn't counted. Whether a charge more positive than +1 is stable isn't known.", "At each structure's end our DFT code searched for a lower electronic state, with the net spin free. The atoms were held in that search, so it can miss a state that is lower only once they have moved. At a charge of +2 the state that counts is that search's, with opposed moments and no net spin, and lies 0.24 eV below the state with no net spin from which the search began, which is part of its gain on relaxing.", "At a charge of +2 the defect was also relaxed from the structure and spin that it has in DD-RSH-CAM, which gave no clearly lower state that it holds tightly. Last, this hybrid relaxed the defect straight from each supplied structure. At +1 that gave the state that counts, whose gain on relaxing is from there. At +2 that gave no clearly lower state that is counted.", "With r²SCAN, VASP also relaxed the states that are stable or nearly so in a larger supercell, of 144 atoms whose images lie 12.4 Å apart, and corrected them likewise. That changed their energies by +0.03 eV at +2, +0.06 eV at 0, −0.01 eV at −1 and −0.01 eV at −2. HSE06 wasn't run in that cell, and its energies at those charges are given the same changes. Any other charge takes the change of the nearest one that was repeated without a trapped carrier. Where its own hole is spread and not trapped, that state takes the change of the one without it. But the hybrid's state takes +0.06 eV at +2 instead, which is r²SCAN's change for another of its structures or spins.", "As the Fermi level rises through the gap, the defect's charge seems to go from +2 to +1, then 0, then −2. (+2/+1) isn't settled, and came out 0.20 eV above the valence-band top and 5.53 eV below the conduction-band bottom. (+1/0) lies 1.01 eV above the valence-band top and 4.72 eV below the conduction-band bottom. (0/−2) lies 1.22 eV above the valence-band top and 4.50 eV below the conduction-band bottom. It takes more than one electron at once (negative U), and there the charge −1 lies 0.16 eV higher.", "Counting from the valence-band top, the study from r²SCAN's energies, in HSE06's gap of 5.68 eV on r²SCAN's structure, has (+2/0) unsettled at 0.47 eV; (0/−1) unsettled at 0.77 eV; (−1/−2) at 1.30 eV. That study's energy at a charge of −1 isn't plain r²SCAN's, whose self-interaction tends to spread a carrier. The trapped hole's energy is taken from its orbital, as calculated in the same structure without that carrier. Not all of that study's levels are settled.", "At a charge of −2, it has 7 O at 2.16 to 2.44 Å, where Hf had 7 O at 2.04 to 2.24 Å. At a charge of 0, it has 7 O at 2.15 to 2.41 Å, where Hf had 7 O at 2.04 to 2.24 Å, and one O atom has moved 1.3 Å off its site, and two O have formed a bond of 1.45 Å. At a charge of +1, with one unpaired electron and 82% of the atoms' spin on two O, it has 7 O at 2.13 to 2.51 Å, where Hf had 7 O at 2.04 to 2.24 Å, and lies 0.3 Å off the site, and one O atom has moved 1.2 Å off its site, and two O have formed a bond of 1.32 Å. At a charge of +2, it has 6 O at 2.11 to 2.45 Å, where Hf had 7 O at 2.04 to 2.24 Å (of which 1 O is now 2.67 Å away), and 2 O atoms have moved 1.0 to 1.2 Å off their sites, and two O have formed a bond of 1.30 Å.", "The defect's own relaxation in HSE06 gained 0.80 eV at +2, 0.37 eV at +1, 0.06 eV at 0, 0.26 eV at −1 and 0.01 eV at −2. With self-interaction taken out, the study in r²SCAN traps a hole 1.30 eV from the valence-band top, at a charge of −1. Methods can differ by half an eV or more on such a carrier, even on one structure.", "The following capture's numbers are only for information, and aren't settled, since one of its two states isn't counted as stable. At a charge of 0 the defect can capture an electron from the conduction-band bottom, which frees 4.34 eV. The atoms then move, by 7.6 amu^½ Å in mass-weighted distance, and give 4.31 eV to phonons, so the emission peaks at 0.03 eV. Of that relaxation, 0.29 eV is the correction for the cell's size, mostly for the ions' polarisation beyond it. The motion and its forces are only those within the cell. By the forces that set off that motion, the phonons' mean energy is 39 meV, and so the Huang–Rhys factor is 110. That makes the band 0.97 eV wide at half its height in the cold, and 1.21 eV at 300 K. The two states' parabolas cross 0.00 eV up, which is the classical barrier to capture without light. Any error in HSE06's gap passes into these energies. This capture is at the level (0/−1), 1.38 eV above the valence-band top and 4.34 eV below the conduction-band bottom. That isn't among the levels above, since the state at a charge of −1 misses being stable by 0.16 eV where it comes nearest. In that state, with one unpaired electron and 67% of the atoms' spin on one O, it has 7 O at 2.15 to 2.45 Å, where Hf had 7 O at 2.04 to 2.24 Å.", "At a charge of 0 at least one starting structure didn't settle, or moved atoms too far out for this cell, and is left out. That near the valence-band top, and at so high a charge, (+2/+1) may not lie in the gap at all, given the error of the correction for the cell's size.", "HSE06 often makes so wide a gap too narrow, by a few tenths of an eV or, in the widest, by over 2 eV, so levels may lie further from one edge or both than is given, and one just inside the true gap may be missed.", "The search can miss holes that are trapped on separate anions, and the hybrid was given a further start for them only where its notes say so, on one choice of atoms. So a state with several holes may lie lower than any here, by some tenths of an eV or more, which would move or add levels on the valence band's side."], "on DD-RSH-CAM": ["Our DFT code then relaxed the perfect cell and nine of the defect's structures in DD-RSH-CAM, on the same lattice. The perfect cell's atoms moved by up to 0.02 Å, which gained 0.04 eV, and the defect's structures were given the same moves beforehand. The valence-band top and the gap of 6.84 eV are DD-RSH-CAM's by our DFT code for the crystal's own cell, whose atoms were relaxed likewise, but on a k-mesh and with its symmetry kept. That widened the gap by 0.09 eV. DD-RSH-CAM's share of exact exchange falls from 100% at short range to 22% at long range, which is the inverse of the crystal's electronic permittivity, and is half way between at 0.3 Å. Where a band edge is made of d levels whose shell isn't full, DD-RSH-CAM's gap can be far too wide: by 1 to 3 eV in the monoxides from MnO to NiO (Liu et al., 2020, J. Phys.: Condens. Matter 32, 015502). In our tests it is 0.7 eV too wide in TiO₂, whose shell is empty, and in LiCoO₂, whose cobalt has no moment, it is 6.5 eV where HSE06 gives 4.2.", "The study in r²SCAN has these doubts. At a charge of +2, but for the move of the valence-band top to HSE06's, holes are bound hardly more deeply than a lone one is in the perfect crystal, if at all. So that charge isn't counted. But it may be real, since it has a new bond between the host's own O atoms, which in r²SCAN came out 0.35 eV lower than the lowest that we found in the perfect crystal. By this method a hole also traps itself in the perfect crystal, by 0.40 eV, so no more than the rest of its depth binds it to the defect. Whether a charge more positive than 0 is stable isn't known, since that turns on an energy that this method can't give. The hybrid started only from what was supplied, and from that study's structures and what those became in the other hybrid, so a level beside a charge of +2 isn't settled here either.", "At a charge of +2 the last holes include some on the host's atoms, up to 4.8 Å from the guest. Their level of 1.08 eV is hardly deeper, if at all, than that of a hole in the perfect crystal, which we estimate at 1.05 eV. So that charge isn't counted. Whether a charge more positive than +1 is stable isn't known.", "At each structure's end our DFT code searched for a lower electronic state, with the net spin free. The atoms were held in that search, so it can miss a state that is lower only once they have moved. For the states that count it found none more than 0.03 eV lower.", "At a charge of +2 the defect was also relaxed from the structure and spin that it has in HSE06, which gave the state that counts, whose gain on relaxing is from there. Last, this hybrid relaxed the defect straight from each supplied structure. At +1 that gave the state that counts, whose gain on relaxing is from there. At +2 that gave no clearly lower state that is counted.", "With r²SCAN, VASP also relaxed the states that are stable or nearly so in a larger supercell, of 144 atoms whose images lie 12.4 Å apart, and corrected them likewise. That changed their energies by +0.03 eV at +2, +0.06 eV at 0, −0.01 eV at −1 and −0.01 eV at −2. DD-RSH-CAM wasn't run in that cell, and its energies at those charges are given the same changes. Any other charge takes the change of the nearest one that was repeated without a trapped carrier. Where its own hole is spread and not trapped, that state takes the change of the one without it. But the hybrid's state takes +0.06 eV at +2 instead, which is r²SCAN's change for another of its structures or spins.", "As the Fermi level rises through the gap, the defect's charge seems to go from +2 to +1, then 0, then −2. (+2/+1) isn't settled, and came out 1.08 eV above the valence-band top and 5.76 eV below the conduction-band bottom. (+1/0) lies 1.77 eV above the valence-band top and 5.07 eV below the conduction-band bottom. (0/−2) lies 1.95 eV above the valence-band top and 4.89 eV below the conduction-band bottom. It takes more than one electron at once, but there the charge −1 lies 0.04 eV higher, so near that a negative U isn't shown.", "Counting from the valence-band top, the study from r²SCAN's energies, in HSE06's gap of 5.7 eV, has (+2/0) unsettled at 0.47 eV; (0/−1) unsettled at 0.77 eV; (−1/−2) at 1.30 eV. That puts (−1/−2) 4.38 eV below HSE06's conduction-band bottom. That study's energy at a charge of −1 isn't plain r²SCAN's, whose self-interaction tends to spread a carrier. The trapped hole's energy is taken from its orbital, as calculated in the same structure without that carrier. Not all of that study's levels are settled.", "At a charge of −2, it has 7 O at 2.16 to 2.44 Å, where Hf had 7 O at 2.04 to 2.25 Å. At a charge of 0, it has 7 O at 2.16 to 2.39 Å, where Hf had 7 O at 2.04 to 2.25 Å, and one O atom has moved 1.3 Å off its site, and two O have formed a bond of 1.43 Å. At a charge of +1, with one unpaired electron and 88% of the atoms' spin on two O, it has 7 O at 2.13 to 2.51 Å, where Hf had 7 O at 2.04 to 2.25 Å, and lies 0.3 Å off the site, and one O atom has moved 1.2 Å off its site, and two O have formed a bond of 1.30 Å. At a charge of +2, it has 6 O at 2.13 to 2.37 Å, where Hf had 7 O at 2.04 to 2.25 Å (of which 1 O is now 2.63 Å away), and lies 0.3 Å off the site, and one O atom has moved 1.1 Å off its site, and two O have formed a bond of 1.29 Å.", "The defect's own relaxation in DD-RSH-CAM gained 0.08 eV at +2, 0.39 eV at +1, 0.08 eV at 0, 0.54 eV at −1 and 0.01 eV at −2. With self-interaction taken out, the study in r²SCAN traps a hole 1.30 eV from the valence-band top, at a charge of −1. Methods can differ by half an eV or more on such a carrier, even on one structure.", "The following capture's numbers are only for information, and aren't settled, since one of its two states isn't counted as stable. At a charge of 0 the defect can capture an electron from the conduction-band bottom, which frees 4.85 eV. The atoms then move, by 7.6 amu^½ Å in mass-weighted distance, and give 4.59 eV to phonons, so the emission peaks at 0.26 eV. Of that relaxation, 0.30 eV is the correction for the cell's size, mostly for the ions' polarisation beyond it. The motion and its forces are only those within the cell. By the forces that set off that motion, the phonons' mean energy is 32 meV, and so the Huang–Rhys factor is 142. That makes the band 0.91 eV wide at half its height in the cold, and 1.22 eV at 300 K. The two states' parabolas cross 0.00 eV up, which is the classical barrier to capture without light. Any error in DD-RSH-CAM's gap passes into these energies. This capture is at the level (0/−1), 1.99 eV above the valence-band top and 4.85 eV below the conduction-band bottom. That isn't among the levels above, since the state at a charge of −1 misses being stable by 0.04 eV where it comes nearest. In that state, with one unpaired electron and 76% of the atoms' spin on one O, it has 7 O at 2.15 to 2.48 Å, where Hf had 7 O at 2.04 to 2.25 Å.", "At a charge of 0 at least one starting structure didn't settle, or moved atoms too far out for this cell, and is left out.", "The search can miss holes that are trapped on separate anions, and the hybrid was given a further start for them only where its notes say so, on one choice of atoms. So a state with several holes may lie lower than any here, by some tenths of an eV or more, which would move or add levels on the valence band's side."]}, "run_times": ["HSE06 single point, with a search for lower states, in our DFT code (72 atoms): 380 s on 8 vCPUs (AMD EPYC).", "HSE06 relaxation, with a search for lower states, in our DFT code (72 atoms): 234 s on 8 vCPUs (AMD EPYC).", "HSE06 band edges of the host in our DFT code (12 atoms): 18 s on 16 vCPUs (AMD EPYC).", "HSE06 relaxation of the host's own cell in our DFT code (12 atoms): 77 s on 8 vCPUs (AMD EPYC).", "HSE06 band edges of the host in our DFT code (12 atoms): 34 s on 8 vCPUs (AMD EPYC).", "HSE06 relaxation, with a search for lower states, in our DFT code, 7 runs (72 atoms): 21 to 86 s each on one H200.", "DD-RSH-CAM single point, with a search for lower states, in our DFT code (72 atoms): 658 s on 8 vCPUs (AMD EPYC).", "DD-RSH-CAM relaxation, with a search for lower states, in our DFT code (72 atoms): 457 s on 8 vCPUs (AMD EPYC).", "DD-RSH-CAM band edges of the host in our DFT code (12 atoms): 44 s on 16 vCPUs (AMD EPYC).", "DD-RSH-CAM relaxation of the host's own cell in our DFT code (12 atoms): 110 s on 8 vCPUs (AMD EPYC).", "DD-RSH-CAM band edges of the host in our DFT code (12 atoms): 155 s on 8 vCPUs (Intel Xeon).", "DD-RSH-CAM relaxation, with a search for lower states, in our DFT code, 7 runs (72 atoms): 28 to 93 s each on one H200.", "HSE06 relaxation, with a search for lower states, in our DFT code, 2 runs (72 atoms): 23 to 32 s each on one H100.", "HSE06 single point, with a search for lower states, in our DFT code (72 atoms): 19 s on one H200.", "DD-RSH-CAM relaxation, with a search for lower states, in our DFT code, 2 runs (72 atoms): 41 to 60 s each on one H100.", "DD-RSH-CAM single point, with a search for lower states, in our DFT code (72 atoms): 34 s on one H200.", "HSE06 single point of a reference in our DFT code, 2 runs (2 atoms): 36 to 61 s each on 8 vCPUs (AMD EPYC).", "r²SCAN single point, with a search for lower states, in our DFT code, 5 runs (72 atoms): 40 to 150 s each on 8 vCPUs (AMD EPYC, AMD EPYC 9755).", "r²SCAN single point of a reference in our DFT code, 2 runs (2 atoms): 3 to 7 s each on 8 vCPUs (AMD EPYC)."]}